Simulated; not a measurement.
{"formula": "Ti2Pt2SnGe", "space_group": "Pm", "property": "spin–orbit splittings at the band edges", "method": {"name": "r²SCAN with spin–orbit coupling", "program": "dft", "known_error": "In our tests on 11 semiconductors with no atom heavier than tellurium, r²SCAN's split-off energies were typically 5% under the measured ones (in Carrier and Wei, arXiv:cond-mat/0403409), while its gaps are usually too narrow, and its spin splittings have had only one test against measurement (Sakano et al., arXiv:1205.3005)."}, "notes": ["The bands, and so the gap, were made self-consistent with spin–orbit coupling, with no atom moved.", "Coordinates of k are in the reciprocal axes of the conventional cell.", "The remaining notes are on the crystal's structure and ground state.", "In an intermetallic compound, boride, carbide or silicide of a transition metal, the gap in r²SCAN can be too wide as well as too narrow.", "With spin–orbit coupling a gap in r²SCAN is usually too narrow, so it needn't be nearer the real one than the gap without."], "caution": "The crystal's structure or ground state is in some doubt; see the notes after the results.", "values": {"r²SCAN_gap_without_the_coupling_eV": 1.0, "r²SCAN_gap_with_the_coupling_eV": 0.89, "valence_top_at": "Γ", "conduction_bottom_at": "zone-boundary point k = (0, 0.5, 0)", "valence_spin_splitting_meV": 0, "valence_spin_splitting_coefficient_α_eV_Å": "under 0.05", "conduction_spin_splitting_meV": 0, "conduction_spin_splitting_coefficient_α_eV_Å": "under 0.05"}, "structure": {"cell": {"a": 10.514, "b": 4.29, "c": 10.526, "beta": 109.48}, "sites": [["Ti", "1a", 0, 0, 0], ["Ti", "1a", 0.2435, 0, 0.7521], ["Ti", "1a", 0.4926, 0, 0.4881], ["Ti", "1a", 0.7494, 0, 0.2471], ["Ti", "1b", 0.1206, 0.5, 0.3655], ["Ti", "1b", 0.3693, 0.5, 0.1218], ["Ti", "1b", 0.6267, 0.5, 0.8766], ["Ti", "1b", 0.8681, 0.5, 0.6213], ["Pt", "1a", 0.2421, 0, 0.9986], ["Pt", "1a", 0.4968, 0, 0.7473], ["Pt", "1a", 0.738, 0, 0.4892], ["Pt", "1a", 0.9986, 0, 0.2421], ["Pt", "1b", 0.1192, 0.5, 0.6302], ["Pt", "1b", 0.3688, 0.5, 0.3628], ["Pt", "1b", 0.6299, 0.5, 0.129], ["Pt", "1b", 0.8788, 0.5, 0.8791], ["Sn", "1a", 0.4973, 0, 0.9994], ["Sn", "1a", 0.7478, 0, 0.7465], ["Sn", "1a", 0.9956, 0, 0.496], ["Sn", "1b", 0.3692, 0.5, 0.6192], ["Ge", "1a", 0.2459, 0, 0.2451], ["Ge", "1b", 0.1215, 0.5, 0.8749], ["Ge", "1b", 0.6198, 0.5, 0.3696], ["Ge", "1b", 0.8741, 0.5, 0.1229]], "relaxed_in": "r²SCAN", "starting_structure": "a calculated one from the Open Quantum Materials Database"}, "ground_state": {"method": "r²SCAN", "program": "dft", "energy_above_hull_meV_per_atom": 16, "magnetic_order": "none"}, "notes_on_the_results": {"notes": ["Without the coupling, the valence edge at Γ has three levels within 15 meV. With it, the second pair of levels there lies 8.6 meV lower than the first, and the third 473 meV lower. The closest fit to one threefold level has a split-off energy of 469 meV. That doesn't count as a value, since without the coupling another level lies 423 meV lower, and the coupling here may be strong enough to mingle the two.", "Without the coupling, the conduction edge isn't a threefold level that lies clear of the other bands, so it gets no split-off energy.", "Spins at the valence edge: the band's two branches lie within 1 meV of each other. Near Γ they have no splitting that is linear in k, or one with a coefficient under 0.05 eV Å. The fit gives about 0.010, which is too small to be resolved here.", "Spins at the conduction edge: the band's two branches lie within 1 meV of each other. Near the zone-boundary point k = (0, 0.5, 0) they have no splitting that is linear in k, or one with a coefficient under 0.05 eV Å. The fit gives about 0.033, which is too small to be resolved here.", "The remaining notes are on the crystal's structure and ground state.", "The ground state's band edges weren't searched for again with spin–orbit coupling, so its gap with that may be too wide."]}, "run_times": {"this_property": ["r²SCAN+SOC single point with band energies (24 atoms, 24 k-points, with a search for the band edges over many further k-points): 4.5 min on 16 vCPUs (AMD EPYC)."]}}